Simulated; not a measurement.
{"material": "amorphous In₇₈Al₁₃Si₉ oxide", "nominal_atomic_percent": {"Al": 5.11, "In": 30.65, "O": 60.71, "Si": 3.54}, "how_its_cells_were_made": "The learned potential PET-MAD-S 1.6 cooled 6 melts of about 100 atoms (starting temperature 3100 to 3500 K) at 69 to 77 K/ps, with its pressure corrected to DFT's, to 45% of their starting temperature, and then to 300 K in a few ps. VASP, in r²SCAN+rVV10 without spin, then relaxed each glass's atoms and volume at 0 K. Springs kept the hot anions from pairing. So fast a quench leaves more disorder than a real glass has, and the composition may really crystallise or unmix.", "cell": "Number 1 of 6. One cell's values scatter about the glass's.", "atoms_in_the_cell": {"Al": 5, "In": 31, "O": 62, "Si": 4}, "structure": {"method": "A learned potential's quench, last relaxed in r²SCAN+rVV10 by our DFT code.", "cubic_cell_side_angstrom": 10.99, "positions_angstrom": {"Al": [[9.19, 9.44, 2.33], [2.03, 7.31, 5.98], [10.42, 3.7, 9.75], [5.87, 6.0, 6.83], [6.46, 5.72, 9.76]], "In": [[3.53, 6.35, 0.42], [8.49, 4.82, 7.16], [9.85, 0.39, 10.37], [0.64, 4.83, 1.81], [4.62, 0.29, 10.35], [4.27, 8.27, 8.71], [4.02, 0.62, 7.23], [4.86, 9.1, 5.29], [3.19, 0.9, 4.03], [8.0, 4.09, 0.65], [4.14, 6.75, 3.41], [10.98, 7.43, 3.49], [8.61, 3.99, 3.98], [9.76, 6.82, 0.1], [6.95, 8.41, 10.67], [10.79, 1.02, 2.82], [7.95, 7.61, 5.34], [7.29, 10.04, 7.86], [2.5, 2.43, 1.3], [1.46, 9.43, 9.0], [1.55, 2.04, 8.81], [7.44, 2.28, 9.03], [0.64, 4.16, 5.37], [3.6, 3.76, 5.91], [5.2, 3.84, 2.87], [7.64, 1.24, 1.86], [1.72, 6.01, 8.66], [1.74, 9.38, 1.41], [4.4, 3.49, 9.1], [7.11, 6.99, 2.4], [0.66, 10.21, 6.08]], "O": [[10.16, 0.18, 4.9], [2.68, 4.62, 1.43], [3.15, 1.95, 10.39], [9.08, 2.18, 3.1], [1.06, 0.29, 7.84], [0.68, 8.2, 5.29], [6.22, 4.02, 10.05], [0.54, 10.05, 10.73], [10.71, 9.08, 7.73], [6.0, 0.14, 1.13], [4.94, 1.92, 5.65], [4.71, 4.79, 7.29], [5.61, 10.39, 6.68], [8.35, 2.08, 10.95], [0.08, 5.35, 3.78], [8.33, 5.28, 2.42], [2.87, 7.65, 2.01], [9.41, 0.02, 1.39], [3.16, 2.52, 7.64], [8.08, 10.43, 3.42], [1.81, 5.58, 6.38], [6.09, 7.72, 4.17], [4.15, 4.89, 4.3], [2.02, 2.68, 5.01], [1.78, 0.37, 2.51], [4.68, 10.25, 3.43], [9.66, 3.84, 5.75], [2.51, 7.76, 10.09], [2.83, 10.66, 5.66], [7.58, 1.03, 5.49], [10.12, 4.66, 0.21], [3.33, 7.76, 4.95], [0.74, 4.12, 8.66], [9.36, 6.9, 6.84], [2.33, 7.9, 7.6], [7.05, 3.02, 7.04], [6.69, 3.27, 4.41], [0.62, 2.78, 2.04], [4.02, 2.14, 2.65], [5.35, 7.68, 6.97], [8.6, 8.42, 0.96], [8.5, 0.44, 8.76], [8.91, 3.83, 8.91], [7.18, 5.69, 5.61], [5.32, 5.83, 1.9], [0.3, 6.88, 1.44], [10.61, 6.91, 9.17], [5.92, 9.67, 9.47], [10.95, 9.35, 2.65], [7.03, 5.94, 8.17], [5.89, 8.58, 1.56], [5.44, 1.53, 8.88], [7.71, 6.19, 10.93], [5.31, 7.01, 10.12], [8.41, 8.43, 8.89], [3.26, 5.12, 9.71], [6.59, 3.02, 1.69], [8.28, 9.59, 5.98], [8.88, 7.88, 3.49], [3.44, 10.27, 8.82], [3.75, 10.09, 0.9], [0.02, 2.08, 10.16]], "Si": [[9.74, 7.84, 8.11], [8.54, 10.85, 4.93], [6.55, 2.28, 5.68], [5.08, 9.97, 1.88]]}}, "density": {"method": "The volume that VASP's r²SCAN+rVV10 gave after the learned potential's quench.", "known_error": "It was 4% from the measured density (root mean square) in 45 oxide glasses and dense films.", "g_per_cm3": 6.0}, "thermal_conductivity": {"method": "Calculated by the harmonic theory of Allen and Feldman, in r²SCAN+rVV10 without spin, by our plane-wave PAW DFT code. That relaxed the cell's atoms again at its volume, to 0.003 eV/Å, and found its force constants by perturbation theory, at 500 eV and Γ. They were interpolated to 4×4×4 wavevectors, with the long-ranged forces of the Born charges. A mode's diffusivity sums its couplings to the others by the heat flux, and we gave that sum's delta function a Gaussian's standard deviation of 1.1 meV, which is four spacings of the lower half of the modes. The modes have Bose–Einstein statistics, and the structure is frozen at every temperature. Anharmonicity, the long free paths of sound waves, any electrons' heat and a film's interfaces are left out.", "known_error": "It usually reads low, and it failed its check on films. For about 55 bulk oxide glasses at room temperature, it gave a median 0.8 of the measured value, and 0.65 to 1.1 for eight in ten. About a quarter of those were measured as diffusivities, which we multiplied by our own heat capacities. For 19 oxide and nitride films the median was 0.8 too, but that range was 0.5 to 1.6, and it predicted the changes between one laboratory's films no better than assuming none. In–Zn and In–Ga–Zn oxides read 0.45 to 0.75, and no oxide of Hf or Zr could be checked. Other temperatures are nearly unchecked, and the cold values can be much lower still, as Si₃N₄'s was at 100 K.", "at_300_k_w_per_m_k": 0.731, "along_x_y_and_z_at_300_k_w_per_m_k": [0.691, 0.749, 0.752], "by_temperature_w_per_m_k": {"100 K": 0.426, "150 K": 0.552, "200 K": 0.635, "250 K": 0.692, "300 K": 0.731, "400 K": 0.779, "500 K": 0.805, "600 K": 0.82}}, "dielectric_response": {"method": "Perturbation theory in r²SCAN+rVV10 by our DFT code, on a shifted 2×2×2 mesh, with the ions' part from the harmonic modes at Γ. One soft mode can dominate that part in a cell.", "known_error": "These weren't themselves checked against measurements. In 356 oxide cells both constants were a median 2% above those of a method in VASP, whose static constant erred by about 25% against measured oxides. That one was 1.6 to 1.8 times too high for five of nine films with much La or Zr, and only 0.4 to 0.6 of the four highest measured constants, those of Nb₂O₅, SrTa₂O₆, LaLuO₃ and a bismuth borate.", "electronic_dielectric_constant": 3.98, "static_dielectric_constant": 15.0, "mean_born_charges_e": {"Al": 2.7, "In": 3.23, "O": -2.05, "Si": 3.41}}, "run_times": ["r²SCAN+rVV10 relaxation, perturbation theory with a field and Allen–Feldman sums in our DFT code (102 atoms): 591 s on 16 vCPUs (AMD EPYC)."]}